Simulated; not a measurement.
{"formula": "RuOCl2", "space_group": "Immm", "property": "a calculation that gave no result", "of": {"calculation": "a fit to the energies of spin orders", "settings": {"transition": "Néel"}}, "method": {"name": "a fit to the energies of spin orders, for the crystal as relaxed in r²SCAN+rVV10", "program": "The DFT code for the ground state"}, "notes": ["The remaining notes are on the crystal's structure and ground state.", "Without a U, the gap in r²SCAN+rVV10 of a compound with moments on an open d shell can be several times too narrow.", "r²SCAN+rVV10 can choose the wrong magnetic order, or give one to a crystal that really has none."], "caution": "The crystal's structure or ground state is in some doubt; see the notes after the results.", "structure": {"cell": {"a": 3.533, "b": 3.662, "c": 11.233}, "sites": [["Ru", "2a", 0, 0, 0], ["O", "2d", 0.5, 0, 0.5], ["Cl", "4j", 0.5, 0, 0.1432]], "relaxed_in": "r²SCAN+rVV10", "starting_structure": "a calculated one from the Materials Project"}, "ground_state": {"method": "r²SCAN+rVV10", "program": "dft", "energy_above_hull_meV_per_atom": 0, "magnetic_order": "antiferromagnetic"}, "notes_on_the_results": {"notes": ["The calculation in r²SCAN+rVV10 gave no ordering temperature. The couplings were to be fitted to the energies of collinear orders. 18 runs were made, in cells of up to 16 atoms, of which 15 are left out, for moments that changed their sizes or directions. The k-meshes have 72 to 128 points. That leaves too few to fix the couplings, so there are no values. Spins that turn over or change size with their order don't follow a Heisenberg model.", "The remaining notes are on the crystal's structure and ground state.", "The ground state leaves out spin–orbit coupling, which is strong on Ru, and can change or remove the moments, and with them the order and any gap."]}, "run_times": {"this_calculation": ["r²SCAN+rVV10 single point, 14 runs (8 atoms, spin-polarised): from 8 s (120 k-points) to 17 s (135 k-points) on 4 vCPUs (AMD EPYC), summing to 3.0 min.", "r²SCAN+rVV10 single point, 19 runs (16 atoms, spin-polarised): from 5 s (81 k-points) to 14 s (72 k-points) on 16 vCPUs (AMD EPYC), summing to 2.9 min.", "Together these used 59 vCPU-minutes."]}}